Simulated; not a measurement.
{"formula": "BaCaMgAl", "space_group": "F-43m", "property": "orbital make-up of the electronic states", "method": {"name": "r²SCAN, with Löwdin's projections of the states", "program": "our DFT code", "known_error": "In our tests on 61 crystals, our DFT code and VASP agreed within 0.05 eV on a centre and 1 point on a share nine times in ten, but another choice of orbitals often changes a share by 10 to 60% of itself, and typically moves a centre by 0.1 eV, or by 0.3 for an early metal's d and 0.7 for a metal's p."}, "notes": ["Our DFT code projects the states on free atoms' orbitals, made orthogonal by Löwdin's method, and our own script averages over energy, so counts and shares are approximate.", "A shell's centre is the mean energy of the middle 80% of its filled states, over all its element's atoms, and its marks are the means around their 10% and 90% points. Its count includes its share of the bonds, so a formally empty shell has one too.", "Energies are from the Fermi level, and states are counted down to −17 eV. A shell may have gaps between its marks, so its centre is a mean and needn't be a level. Weight in a distant band can pull a mark far out, and the centre too.", "Densities of states are of both spins, and are converged to about 5%, except beside narrow peaks and in dips. Those at the Fermi level are averaged over about 0.1 eV, so beside a steep edge they take in its tail.", "The rest of the states lies in shells that aren't named, such as most elements' outer s, or in no orbital, as between the atoms. Most metals' empty p shells aren't projected on, so their neighbours' counts and shares take in part of that weight.", "The empty d shells of Ba and Ca are projected on for the shares, and not for the counts.", "The d shells of Ba and Ca are wide enough to take in part of the neighbours' states, so their weight at the Fermi level can be too high.", "These states are calculated without spin–orbit coupling, which would split Ba 5p."], "values": {"filled_shells": {"Ba 5p": {"electrons_per_atom": 6.0, "centre_eV": -13.61, "lower_mark_eV": -13.7, "upper_mark_eV": -13.6}, "Al 3p": {"electrons_per_atom": 3.4, "centre_eV": -0.95, "lower_mark_eV": -2.7, "upper_mark_eV": -0.2}}, "states_at_the_fermi_level_per_eV_per_atom": 0.77, "mean_states_per_eV_per_atom_in_ranges_from_the_fermi_level": {"−1.5 to 0 eV": 0.73, "−0.3 to 0 eV": 0.72, "0 to 0.3 eV": 0.58, "0 to 1.5 eV": 0.57}, "shares_at_the_fermi_level_percent": {"Al 3p": 40, "Ba 5d": 25, "Ca 3d": 18, "the rest": 17}, "states_at_the_fermi_level_per_eV_per_atom_of_its_element": {"Ba 5d": 0.76, "Ca 3d": 0.56, "Al 3p": 1.23}}, "structure": {"cell": {"a": 8.085}, "sites": [["Ba", "4a", 0, 0, 0], ["Ca", "4b", 0.5, 0.5, 0.5], ["Mg", "4c", 0.25, 0.25, 0.25], ["Al", "4d", 0.75, 0.75, 0.75]], "relaxed_in": "r²SCAN", "starting_structure": "a calculated one from the Alexandria database"}, "ground_state": {"method": "r²SCAN", "program": "our DFT code", "energy_above_hull_meV_per_atom": 102, "magnetic_order": "none"}, "notes_on_the_results": {"notes": ["Within 1.5 eV of the Fermi level the density of states, per eV and atom and averaged over about 0.1 eV, is highest (1.11) at −0.55 eV. It stays above half of that from −1.08 to +0.18 eV. Within 1.5 eV of the Fermi level it is lowest (0.30) at +0.40 eV."]}, "run_times": {"this_property": ["Our DFT code, r²SCAN single point with density of states, 2 runs (4 atoms, 8×8×8 k-mesh, 14×14×14 k-mesh for the density of states): 16 to 23 s each on 4 vCPUs (AMD EPYC).", "Of these, the runs added for the analysis of the shells (methods run: r²SCAN) used 64 vCPU-seconds.", "Of these, the runs added for the analysis of the Fermi level (methods run: r²SCAN) used 92 vCPU-seconds.", "A calculation may also rest on runs that weren't added for it."]}}